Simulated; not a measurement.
{"formula": "Ti2Co2Ag", "space_group": "P4/mbm", "property": "electric field gradients and quadrupole couplings", "method": {"name": "r²SCAN", "program": "dft", "known_error": "In our tests on 74 crystals, none a known magnet or with a U, 83 quadrupole couplings lay typically 10% from the measured ones, but small ones can be far off, and in four salts with nearly degenerate d orbitals Fe's Mössbauer splittings were mostly 1.6 to 3 times too large."}, "notes": ["The gradients are for atoms at rest. Vzz is the tensor's principal value of largest size. A coupling is the size of eQVzz/h, for the isotope's tabulated quadrupole moment Q (Stone, IAEA, INDC(NDS)-0833, 2021).", "The gradients are those of the magnetic state, whose order, uneven filling of the orbitals or slight distortion can give a site a gradient or an asymmetry that the structure's symmetry forbids. Where it makes a site's atoms differ, the largest is given. An NQR line leaves out the hyperfine field of that order, which would split it.", "The remaining notes are on the crystal's structure and ground state.", "r²SCAN puts the magnetic metals Cr, Fe and Co too low in energy beside many of their compounds, so one that has been made can seem unstable, most of all where that element is among its competing phases."], "caution": "Some of these results are doubtful; see the notes after them.", "structure": {"cell": {"a": 6.944, "c": 2.876}, "sites": [["Ti", "4g", 0.1593, 0.6593, 0], ["Co", "4h", 0.3658, 0.8658, 0.5], ["Ag", "2b", 0, 0, 0.5]], "relaxed_in": "r²SCAN", "starting_structure": "a calculated one from the Alexandria database"}, "values": {"sites": {"Ti": {"Vzz_1e21_V_per_m2": 2.93, "asymmetry": 0.33, "isotope": "49Ti", "quadrupole_coupling_size_MHz": 17.5, "highest_NQR_line_MHz": 3.7}, "Co": {"Vzz_1e21_V_per_m2": 3.44, "asymmetry": 0.05, "Vzz_axis": "along c", "isotope": "59Co", "quadrupole_coupling_size_MHz": 34.9, "highest_NQR_line_MHz": 7.48}, "Ag": {"Vzz_1e21_V_per_m2": 10.7, "asymmetry": 0.0}}}, "ground_state": {"method": "r²SCAN", "program": "dft", "energy_above_hull_meV_per_atom": 194, "magnetic_order": "antiferromagnetic"}, "notes_on_the_results": {"notes": ["By Löwdin's projections, Co's d orbitals hold 7.94 electrons, and dxy + dx²−y² − (dxz + dyz)/2 − dz² is +0.11, with z along the axis of Vzz. These counts move charge from anions to cations, so they compare only between sites with like neighbours, and to about 0.03 electron. A positive imbalance makes Vzz more positive, but uneven p orbitals, which aren't counted, often outweigh it.", "At Ti and Ag, a coarser mesh of k-points may change the gradient by up to a quarter, or by 0.04 × 10²¹ V/m² where it is small.", "The remaining notes are on the crystal's structure and ground state.", "DFT often gives a metal weak moments that the real one lacks, so this one's may not be real."]}, "run_times": {"this_property": ["r²SCAN single point with electric field gradients, 2 runs (10 atoms, spin-polarised): 2.0 min (1,372 k-points) and 5.5 min (2,800 k-points) on 16 vCPUs (Intel Xeon).", "r²SCAN single point (10 atoms, 600 k-points, spin-polarised): 76 s on 16 vCPUs (Intel Xeon).", "Together these used 2.4 vCPU-hours."]}}